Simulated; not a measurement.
{"material": "amorphous SiO₂/largely crystalline HfO₂ with an oxide layer of 75% Sc and 25% Al", "family": "dipole layers between amorphous silica and largely crystalline hafnia", "design": {"dopant": "Sc", "codopant": "Al", "share": 25}, "added_cations_1e14_per_cm2": {"Al": 1.81, "Sc": 5.44}, "method": "Learned potentials made this structure. NEP89 quenched the two films, and PET-MAD relaxed them, and then, with every mass set to 25 u, melted the middle of the stack at 5000 K, held it at 3200 K for 4.5 ps, cooled it to 1400 K in 9 ps and then to 100 K, and relaxed it. r²SCAN at 500 eV (PAW, Γ point, dipole correction) then relaxed it for up to 12 steps, towards 0.12 eV/Å. Atoms tagged 0 stayed where the potentials put them, and those tagged 2 moved as one body. The undoped stacks' and crystalline oxides' values were calculated beforehand in the DFT code, with the same PAW files. A threshold shift is the vacuum step of a blank, which is the same stack with a layer of HfO₂, less this stack's.", "check_against_measurements": "This method missed its check: for six elements, differences between mean shifts were 0.32 V off, where 0.25 was allowed and predicting no change gives 0.44. That supports a large change's direction, and not its size. The other quantities are unchecked. Measured with Al alone, in other stacks: +40 mV for each 10¹⁴/cm² (Suarez-Segovia et al., IEEE Electron Device Letters), and +0.12 V for 0.56 nm of its oxide (Zheng et al., IEEE Transactions on Electron Devices, 2022). Measured with Sc alone, in other stacks: −0.05 V for a whole film of its oxide, with fixed charge taken out (Adachi et al., ECS Transactions 11(4), 157, 2007).", "limits": "There is no silicon channel, gate metal or fixed charge, and the layer was put at the interface by hand. The potentials have no explicit long-range electrostatics. PET-MAD's energies favour large dipoles more than r²SCAN's do, so it probably exaggerates differences between layers. The slab's free faces can set its gap. The melt's height is fixed by an assumed volume for each oxide, which the added thickness mostly repeats.", "note": "This is one small glass. Its step scatters from glass to glass by 0.6 to 1.2 V, depending on the layer, so only the mean of many is a prediction. A state's shares are as the DFT code divides it among the atoms, and another division would give other shares.", "zero_of_the_shifts": "The blank only adds HfO₂ to HfO₂, which should shift nothing, yet its vacuum step lies 0.26 ± 0.05 V from that of the stack with no layer, for an unknown cause. So the zero of these shifts is unsure by about that much, and those from the blank were mostly more negative than the measured ones. This layer's mean shift is negative from the blank and positive from the stack with no layer, so the calculation doesn't show which way it moves a threshold.", "threshold_shift_of_all_cells_V": {"mean": -0.063, "standard_error": 0.067, "cells": 127, "mean_from_the_stack_with_no_layer": 0.198}, "r2SCAN": {"vacuum_step_hafnia_less_silica_eV": -0.601, "slab_gap_eV": 4.132, "highest_filled_state_shares": {"O": 0.95, "Si": 0.0, "Hf": 0.05, "Sc": 0.0, "Al": 0.0}, "lowest_empty_state_shares": {"O": 0.55, "Si": 0.16, "Hf": 0.1, "Sc": 0.19, "Al": 0.01}, "threshold_shift_V": -0.501, "largest_force_left_eV_per_angstrom": 0.111, "dopants": {"Al": {"effective_coordination_number": 3.84, "oxygen_bond_angstrom": 1.778, "share_of_its_oxygens_on_Si": 0.44, "share_of_its_oxygens_on_Hf": 0.44}, "Sc": {"effective_coordination_number": 4.88, "oxygen_bond_angstrom": 2.067, "share_of_its_oxygens_on_Si": 0.52, "share_of_its_oxygens_on_Hf": 0.52}}, "Si_O_Si_bridges": 39, "oxygens_on_one_Si": 17, "O_O_bonds": 0}, "structure_from_the_learned_potentials": {"cell_angstrom": [10.5, 10.5, 29.0], "elements": "O Si O Si O O Si Si O Si O Si O O O O Si O O O O Si Si O O O Si O O O O O Si O O O O Si O O O O Si O O Si Si Si O O O Si O O Si O O O O O O Si Si O O O O O Si Si Si Si O O O O O Hf O Hf O Hf O O O O Hf O O O Hf O O O Hf Hf O O O O O Hf O O O Hf O O O O O Hf Hf Hf Hf Hf Hf O O Hf O O O O Hf Hf O Hf O O Hf O Hf O O O O Hf Hf Hf O O O O Sc Al O O Sc O Sc Sc O O O O Al Sc O O Sc O O O", "tags": "11000111100000111010100001100110101010001001010000001100100111111111110012121112111122121221121111122122122212211212212221221212222211112212121111111111111111111111", "positions_angstrom": [[2.635, 9.792, 16.019], [6.504, 1.047, 10.786], [5.775, 4.204, 5.696], [0.482, 7.724, 6.339], [7.397, 4.171, 7.706], [2.817, 3.808, 10.137], [4.994, 0.003, 13.083], [7.326, 6.929, 16.417], [6.752, 4.092, 12.796], [7.151, 4.893, 6.259], [1.87, 5.605, 8.574], [2.647, 4.184, 8.585], [4.549, 8.046, 6.597], [10.038, 4.964, 7.57], [6.686, 2.32, 9.749], [7.218, 5.173, 10.433], [6.493, 6.533, 9.908], [0.224, 9.252, 5.795], [7.706, 7.633, 9.788], [6.677, 8.81, 7.71], [4.775, 8.933, 12.704], [1.114, 0.074, 6.247], [10.056, 5.0, 5.939], [2.691, 8.866, 8.5], [0.391, 0.531, 7.615], [1.258, 5.065, 12.055], [2.152, 3.687, 11.614], [0.072, 7.45, 7.914], [1.223, 1.496, 5.466], [10.208, 5.965, 10.095], [9.948, 0.839, 12.403], [8.544, 4.627, 5.435], [2.166, 8.57, 10.0], [0.797, 4.043, 5.459], [1.028, 2.552, 11.49], [3.434, 2.932, 5.75], [6.751, 10.158, 9.949], [5.918, 7.465, 7.228], [4.088, 4.281, 7.849], [10.306, 6.548, 5.457], [2.031, 2.136, 15.735], [8.363, 1.619, 7.8], [0.286, 5.98, 8.595], [9.065, 3.383, 11.408], [2.669, 10.062, 6.3], [7.891, 4.466, 11.753], [9.507, 0.617, 8.423], [7.537, 9.067, 9.055], [5.611, 6.534, 8.52], [2.092, 7.518, 6.287], [8.942, 9.605, 8.528], [4.738, 3.371, 6.653], [7.604, 1.233, 11.899], [9.823, 1.341, 9.835], [7.131, 2.637, 8.19], [1.788, 3.089, 7.712], [8.952, 5.672, 12.422], [5.706, 2.26, 7.423], [6.842, 6.506, 6.291], [4.424, 6.358, 13.17], [1.104, 9.546, 10.615], [9.995, 2.009, 11.289], [5.424, 7.47, 12.489], [5.4, 7.1, 10.924], [3.316, 3.63, 12.702], [0.271, 7.317, 12.466], [4.922, 4.623, 15.529], [2.644, 7.376, 10.874], [2.307, 10.023, 14.477], [10.429, 5.962, 11.69], [1.808, 2.898, 6.075], [3.081, 8.616, 6.935], [8.427, 6.718, 15.262], [2.042, 9.004, 23.561], [0.28, 5.388, 17.978], [5.542, 9.002, 23.557], [5.585, 0.352, 19.964], [0.376, 6.831, 19.431], [9.016, 7.932, 19.697], [3.793, 2.605, 23.123], [3.918, 5.325, 17.808], [3.905, 1.583, 19.434], [7.28, 5.662, 17.571], [3.629, 0.44, 13.977], [3.795, 4.074, 21.732], [7.294, 4.073, 21.741], [5.488, 3.792, 17.357], [2.051, 6.561, 23.506], [1.906, 0.128, 19.834], [0.292, 4.077, 21.745], [7.291, 2.6, 23.128], [7.59, 3.146, 17.295], [5.61, 5.458, 19.91], [9.041, 6.56, 23.513], [2.182, 9.303, 18.138], [0.316, 1.556, 19.425], [0.288, 0.277, 17.676], [0.11, 2.863, 17.602], [2.138, 7.94, 19.684], [2.046, 3.753, 23.553], [7.296, 1.348, 21.542], [4.005, 6.501, 16.091], [3.8, 6.602, 21.547], [0.284, 1.351, 21.547], [9.001, 8.979, 13.403], [5.545, 5.192, 22.029], [0.29, 9.323, 21.748], [7.295, 6.601, 21.551], [8.769, 1.418, 15.287], [3.791, 9.322, 21.741], [9.04, 3.752, 23.561], [9.092, 4.213, 18.245], [3.916, 6.764, 19.41], [3.793, 7.854, 23.134], [0.279, 1.439, 16.022], [0.292, 7.856, 23.141], [9.042, 5.192, 22.037], [1.994, 2.672, 19.57], [5.543, 1.308, 23.493], [7.292, 7.853, 23.137], [3.791, 1.348, 21.542], [9.106, 0.142, 19.872], [7.294, 9.32, 21.743], [5.544, 6.558, 23.507], [9.118, 9.339, 18.278], [0.29, 2.604, 23.131], [5.54, 7.937, 19.41], [5.543, 10.436, 22.024], [0.294, 6.603, 21.556], [9.04, 9.004, 23.565], [2.041, 10.44, 22.03], [5.54, 3.75, 23.554], [7.143, 6.849, 19.463], [3.438, 7.778, 17.575], [2.125, 8.858, 13.387], [8.95, 5.403, 19.857], [2.04, 1.312, 23.498], [9.04, 10.44, 22.031], [7.242, 1.459, 19.462], [2.045, 5.193, 22.031], [5.698, 2.733, 19.164], [9.038, 1.31, 23.504], [9.008, 2.694, 19.588], [7.7, 0.444, 17.708], [2.027, 4.151, 18.236], [7.383, 1.606, 16.391], [6.268, 0.177, 14.037], [0.334, 8.296, 17.915], [8.202, 0.364, 13.524], [7.742, 8.098, 17.483], [0.298, 9.479, 12.544], [3.741, 1.262, 16.238], [5.848, 7.227, 15.862], [3.696, 0.26, 17.993], [0.793, 0.141, 14.438], [3.69, 2.832, 17.678], [8.48, 7.293, 13.609], [4.936, 4.404, 13.529], [6.883, 7.292, 13.03], [5.667, 2.019, 16.179], [2.366, 6.881, 13.012], [2.078, 5.413, 19.85], [2.468, 6.452, 14.916], [5.096, 0.836, 11.652]]}, "structure_after_r2SCAN": {"cell_angstrom": [10.5, 10.5, 29.0], "elements": "O Si O Si O O Si Si O Si O Si O O O O Si O O O O Si Si O O O Si O O O O O Si O O O O Si O O O O Si O O Si Si Si O O O Si O O Si O O O O O O Si Si O O O O O Si Si Si Si O O O O O Hf O Hf O Hf O O O O Hf O O O Hf O O O Hf Hf O O O O O Hf O O O Hf O O O O O Hf Hf Hf Hf Hf Hf O O Hf O O O O Hf Hf O Hf O O Hf O Hf O O O O Hf Hf Hf O O O O Sc Al O O Sc O Sc Sc O O O O Al Sc O O Sc O O O", "tags": "11000111100000111010100001100110101010001001010000001100100111111111110012121112111122121221121111122122122212211212212221221212222211112212121111111111111111111111", "positions_angstrom": [[2.904, 9.78, 15.881], [6.574, 1.075, 10.735], [5.775, 4.204, 5.696], [0.482, 7.724, 6.339], [7.397, 4.171, 7.706], [2.868, 3.825, 10.126], [5.138, 0.04, 12.978], [7.61, 6.993, 16.239], [6.819, 4.041, 12.671], [7.151, 4.893, 6.259], [1.87, 5.605, 8.574], [2.647, 4.184, 8.585], [4.549, 8.046, 6.597], [10.038, 4.964, 7.57], [6.708, 2.372, 9.741], [7.31, 5.145, 10.326], [6.501, 6.488, 9.905], [0.224, 9.252, 5.795], [7.656, 7.655, 9.824], [6.677, 8.81, 7.71], [4.988, 8.983, 12.53], [1.114, 0.074, 6.247], [10.056, 5.0, 5.939], [2.691, 8.866, 8.5], [0.391, 0.531, 7.615], [1.301, 5.111, 12.026], [2.203, 3.741, 11.598], [0.072, 7.45, 7.914], [1.223, 1.496, 5.466], [10.229, 6.016, 10.095], [10.07, 0.894, 12.401], [8.544, 4.627, 5.435], [2.178, 8.558, 10.0], [0.797, 4.043, 5.459], [1.099, 2.594, 11.469], [3.434, 2.932, 5.75], [6.733, 10.189, 9.885], [5.918, 7.465, 7.228], [4.088, 4.281, 7.849], [10.306, 6.548, 5.457], [2.31, 2.162, 15.572], [8.363, 1.619, 7.8], [0.286, 5.98, 8.595], [9.131, 3.359, 11.282], [2.669, 10.062, 6.3], [7.966, 4.433, 11.647], [9.507, 0.617, 8.423], [7.537, 9.067, 9.055], [5.611, 6.534, 8.52], [2.092, 7.518, 6.287], [8.942, 9.605, 8.528], [4.738, 3.371, 6.653], [7.741, 1.188, 11.778], [9.902, 1.318, 9.814], [7.131, 2.637, 8.19], [1.788, 3.089, 7.712], [8.998, 5.578, 12.36], [5.706, 2.26, 7.423], [6.842, 6.506, 6.291], [4.618, 6.515, 13.377], [1.126, 9.542, 10.609], [10.078, 2.013, 11.247], [5.619, 7.498, 12.497], [5.41, 6.858, 11.015], [3.369, 3.779, 12.683], [0.156, 7.3, 12.566], [5.167, 4.661, 15.399], [2.635, 7.351, 10.864], [2.503, 10.015, 14.37], [10.448, 5.958, 11.685], [1.808, 2.898, 6.075], [3.081, 8.616, 6.935], [8.696, 6.725, 15.086], [2.372, 9.006, 23.366], [0.594, 5.446, 17.801], [5.872, 9.004, 23.362], [5.914, 0.379, 19.764], [0.702, 6.874, 19.244], [9.33, 7.965, 19.491], [4.123, 2.606, 22.928], [4.224, 5.388, 17.618], [4.226, 1.616, 19.253], [7.564, 5.746, 17.397], [3.764, 0.453, 13.815], [4.125, 4.076, 21.537], [7.624, 4.074, 21.546], [5.782, 3.889, 17.26], [2.381, 6.563, 23.31], [2.218, 0.147, 19.643], [0.622, 4.078, 21.549], [7.622, 2.602, 22.932], [7.885, 3.238, 17.167], [5.939, 5.462, 19.68], [9.372, 6.562, 23.317], [2.506, 9.334, 17.967], [0.635, 1.583, 19.252], [0.583, 0.333, 17.479], [0.429, 2.929, 17.431], [2.47, 7.965, 19.51], [2.376, 3.754, 23.358], [7.626, 1.349, 21.346], [4.268, 6.554, 15.889], [4.13, 6.604, 21.352], [0.615, 1.352, 21.351], [9.133, 9.117, 13.427], [5.875, 5.193, 21.834], [0.62, 9.324, 21.552], [7.625, 6.602, 21.355], [9.017, 1.541, 15.14], [4.121, 9.324, 21.545], [9.37, 3.753, 23.366], [9.417, 4.257, 18.087], [4.242, 6.801, 19.221], [4.124, 7.855, 22.938], [0.536, 1.534, 15.871], [0.622, 7.857, 22.945], [9.372, 5.194, 21.842], [2.304, 2.697, 19.393], [5.874, 1.31, 23.298], [7.622, 7.854, 22.942], [4.121, 1.349, 21.346], [9.426, 0.165, 19.688], [7.624, 9.321, 21.548], [5.874, 6.56, 23.311], [9.441, 9.381, 18.082], [0.621, 2.606, 22.936], [5.869, 7.97, 19.251], [5.873, 10.438, 21.829], [0.624, 6.605, 21.36], [9.37, 9.005, 23.37], [2.371, 10.441, 21.835], [5.87, 3.752, 23.358], [7.466, 6.887, 19.283], [3.776, 7.824, 17.396], [2.272, 8.82, 13.313], [9.27, 5.435, 19.68], [2.37, 1.314, 23.302], [9.371, 10.441, 21.836], [7.559, 1.496, 19.292], [2.375, 5.194, 21.836], [6.003, 2.763, 19.006], [9.368, 1.311, 23.309], [9.341, 2.729, 19.415], [8.032, 0.524, 17.535], [2.336, 4.185, 18.055], [7.667, 1.716, 16.271], [6.379, 0.234, 13.962], [0.664, 8.348, 17.747], [8.318, 0.443, 13.485], [8.064, 8.191, 17.248], [0.404, 9.545, 12.559], [4.046, 1.325, 16.077], [6.126, 7.285, 15.706], [4.013, 0.31, 17.804], [1.005, 0.15, 14.347], [3.993, 2.888, 17.519], [8.762, 7.373, 13.47], [5.067, 4.451, 13.455], [7.142, 7.403, 12.861], [5.962, 2.106, 16.049], [2.452, 6.83, 13.046], [2.409, 5.438, 19.658], [2.563, 6.41, 14.906], [5.18, 0.942, 11.599]]}, "run_times": ["melt and quench of 2 cells with the learned potential PET-MAD, 64 runs (164 atoms): 2,057 to 5,938 s each on 4 vCPUs (AMD EPYC, Intel Xeon).", "r²SCAN relaxation, 128 runs (164 atoms): 103 to 852 s each on 16 vCPUs (AMD EPYC, Intel Xeon).", "HSE06 single point, 4 runs (164 atoms): 403 to 654 s each on 16 vCPUs (AMD EPYC)."]}